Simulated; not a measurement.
{"formula": "FePt3", "space_group": "I4/mmm", "property": "electric field gradients and quadrupole couplings", "method": {"name": "r²SCAN", "program": "dft", "known_error": "These runs use the DFT code's usual PAW data, as the ground state did."}, "notes": ["The gradients are for atoms at rest. Vzz is the tensor's principal value of largest size. A site's number counts its element's sites in the structure's order.", "Spin–orbit coupling is left out, which can move the gradients at and beside Pt. In our tests it moved some heavy elements' by next to nothing, and Bi's in Bi₂Se₃ by over half.", "The gradients are those of the magnetic state, whose order, uneven filling of the orbitals or slight distortion can give a site a gradient or an asymmetry that the structure's symmetry forbids. Where it makes a site's atoms differ, the largest is given.", "The remaining notes are on the crystal's structure and ground state.", "r²SCAN puts the magnetic metals Cr, Fe and Co too low in energy beside many of their compounds, so one that has been made can seem unstable, most of all where that element is among its competing phases.", "r²SCAN can give a metal moments that are too large, or that the real one lacks, and can choose the wrong order."], "caution": "Some of these results are doubtful; see the notes after them.", "values": {"sites": {"Fe": {"Vzz_1e21_V_per_m2": -1.69, "asymmetry": 0.0}, "Pt1": {"Vzz_1e21_V_per_m2": -8.96, "asymmetry": 0.0, "Vzz_axis": "along c"}, "Pt2": {"Vzz_1e21_V_per_m2": 0.34, "asymmetry": 0.0, "Vzz_axis": "along c"}}}, "structure": {"cell": {"a": 3.895, "c": 7.754}, "sites": [["Fe", "2a", 0, 0, 0], ["Pt", "2b", 0, 0, 0.5], ["Pt", "4d", 0, 0.5, 0.25]], "relaxed_in": "r²SCAN", "starting_structure": "a calculated one from the Alexandria database"}, "ground_state": {"method": "r²SCAN", "program": "dft", "energy_above_hull_meV_per_atom": 47, "magnetic_order": "ferromagnetic"}, "notes_on_the_results": {"notes": ["At Pt2, a coarser mesh of k-points changes the gradient by 9%.", "By Löwdin's projections in the DFT code, Pt1's d orbitals hold 9.05 electrons, and dxy + dx²−y² − (dxz + dyz)/2 − dz² is +0.03, with z along the axis of Vzz; Pt2's d orbitals hold 9.02 electrons, and dxy + dx²−y² − (dxz + dyz)/2 − dz² is −0.06, with z along the axis of Vzz. These counts move charge from anions to cations, so they compare only between sites with like neighbours, and to about 0.03 electron. A positive imbalance makes Vzz more positive, but uneven p orbitals, which aren't counted, often outweigh it.", "The gradient at Pt1 and Pt2 is what is left of large parts that cancel.", "At Fe, a coarser mesh of k-points may change the gradient by up to a quarter, or by 0.04 × 10²¹ V/m² where it is small.", "We haven't compared a gradient at Pt1 and Pt2 with measurement, so the known error doesn't cover it.", "The remaining notes are on the crystal's structure and ground state.", "The crystal lies 47 meV per atom above another structure of this formula, a measured one (COD 9013737) in space group Pm-3m."]}, "run_times": {"this_property": ["r²SCAN single point with electric field gradients (4 atoms, 18,000 k-points, spin-polarised): 80 s on 16 vCPUs (Intel Xeon).", "r²SCAN single point with electric field gradients on a coarser k-mesh as a check (4 atoms, 6,615 k-points, spin-polarised): 92 s on 4 vCPUs (Intel Xeon).", "r²SCAN single point (4 atoms, 3,456 k-points, spin-polarised): 78 s on 4 vCPUs (AMD EPYC).", "Together these used 33 vCPU-minutes."]}}